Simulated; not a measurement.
{"step": "Ta(CH3)3Cl2* → Ta(CH3)2Cl2* + CH3*", "face": "ε-TaN(10-11)", "about": "Part of a network of reactions for the thermal atomic layer deposition of TaN on itself. The slab was cut from the crystal at rev-vdW-DF2's lattice (a = 5.210, c = 2.913 Å), and is 9.2 Å thick, with its lowest 58% of atoms held and N outermost. In rev-vdW-DF2 it had the lowest surface energy of 12 endings with the film's own formula, of 4 low-index faces that aren't polar, each in its smallest cell. In rev-vdW-DF2's tests of this slab with Cl, CO and an adatom, a finer k-mesh than the energies' moved an energy of adsorption by up to 0.02 eV (0.7%), a wider cell (where the site was the same) by 0.006 eV (0.3%), and more held layers by 0.03 eV (1.1%), where the percentages are of those energies' mean size. Vibrations are taken on a rigid slab, so by the reduced mass the stretch of a bond to one of its N, other than H's, can be a quarter or more too low. The film is taken to be this form of the crystal, though it may grow in another, or be amorphous.", "method": "Plane-wave PAW DFT in our DFT code. rev-vdW-DF2 made the structures and vibrations, from starts that learned potentials proposed, and r²SCAN+rVV10, optB88-vdW and RPBE are single points on those structures. optB88-vdW is close kin to rev-vdW-DF2, so their agreement shows little, and RPBE has no dispersion, so it binds large fragments too weakly. A star marks what is adsorbed. Each fragment is alone in its cell on a clean face, where a film that grows is crowded and rough. Energies are electronic, with no zero-point energy unless they say so. The slab is Ta48N48, with its lowest 56 atoms held, in a cell of 1.12 nm² by 27.5 Å, with a dipole correction. Its k-mesh is 2×2 shifted for structures and 3×3 shifted for energies, which are extrapolated from a Gaussian smearing of 0.2 eV. Each energy had a search for lower electronic states. rev-vdW-DF2's also tested for a magnet, and the other methods have spin only where it found one. Wavenumbers are with the slab held still, so by the reduced mass the stretch of a bond to one of its atoms is too low, by up to about half where that atom is much the lighter. Reactants and products are each at their lowest found, and apart, from runs that aren't among those timed here. For a metal complex that any cycle doses, a whole silane, H2, O2, O3 and N2O, that is only among the forms in which it lands from the gas. Free molecules and solids were relaxed in rev-vdW-DF2 too, in cells and meshes of their own, and each method has one cutoff for them and the slab. Atoms count as bonded within 1.22 times the sum of their covalent radii plus 0.1 Å, and hollows of different stacking aren't told apart.", "search": "The learned potential PET-MAD began 18 scans and 40 guesses with the bonds half made, and refined the lowest, which it also tried at 24 other places. Another learned potential climbed from 32 copies of the lowest tops. DFT tried 3 of the lowest paths, and a lower one may exist. Moves between sites and conformers are taken to be faster than the step. One calculator jumped between all these structures, which is the likely cause of any warning on its trajectory's energy.", "known_errors": ["Against 15 barriers of small molecules on Ru, Rh, Ir and NiAl, derived from measurements (three are those of functionals that match molecular beams, one of them RPBE), the mean absolute error was 0.41 eV (46% of the mean size) in rev-vdW-DF2, 0.50 (55%) in r²SCAN+rVV10, 0.35 (39%) in optB88-vdW and 0.16 (18%) in RPBE. On average rev-vdW-DF2 put the 7 from the gas 0.56 eV (77%) too low, the 5 splittings on the surface 0.29 eV (31%) too low and the 3 recombinations 0.28 eV (22%) too high. In rev-vdW-DF2, 29 differences between them of over 0.2 eV (0.87 on average) were 58% off, and 86% had the right sign. So rev-vdW-DF2 missed our pass mark (0.2 eV and 25%, with differences under 50% off and 85% right in sign). RPBE met it. Trends between faces are barely tested. No measured case had a halogen, a precursor or a large ligand, or was on Mo or a silicide.", "In all 26 whole reactions that were checked against tabulated enthalpies (of metal halides, carbonyls and RuO₄), all four methods put the way from the gaseous precursor to the film too far uphill, by a mean 1.6 to 1.9 eV a molecule (47% to 57% of the mean size). Their spread doesn't show this error, and how it's shared among the steps is unknown.", "A random 162 steps were searched again on PET-MAD alone, about three times as hard and from another seed. In rev-vdW-DF2 its top was over 0.1 eV lower (about 14% of a typical barrier) in 24, and that much higher in 11. Only 10 of the lower ones were converged saddles that lead to the products, and those were at most 0.5 eV lower.", "As a test of the program alone, VASP made r²SCAN+rVV10 single points on the same structures for 1099 steps of smaller fragments without spin. Its barriers differed from our DFT code's by a mean 0.004 eV (0.6% of their mean size), and by at most 0.03."], "outcome": "The top is a saddle that was converged on DFT's forces, with a negative curvature along its mode. DFT relaxations from its two sides gave the structures before and after it. Those could stop at 0.05 eV/Å, so either may be a shelf and no true minimum.", "top_above_the_reactants_eV": {"rev-vdW-DF2": 0.09, "r²SCAN+rVV10": 0.03, "optB88-vdW": 0.02, "RPBE": -0.04, "range": "0.13 eV, of values near zero (0.07 eV without RPBE)"}, "top_above_the_free_molecule_eV": {"rev-vdW-DF2": -3.38, "r²SCAN+rVV10": -3.77, "optB88-vdW": -3.49, "RPBE": -1.58, "range": "2.19 eV, 72% of their mean size (0.39 eV without RPBE)", "signs": "agree"}, "reaction_energy_eV": {"rev-vdW-DF2": -1.11, "r²SCAN+rVV10": -1.2, "optB88-vdW": -1.08, "RPBE": -1.01, "range": "0.19 eV, 17% of their mean size (0.12 eV without RPBE)", "signs": "agree"}, "rates": {"about": "By transition-state theory, at kT/h over the highest in free energy of the top and the two sides, with no tunnelling, diffusion or count of equivalent paths. Where two fragments meet, a constant is per site, and is to be multiplied by both coverages. The adsorbate's atoms vibrate harmonically on a rigid slab, with imaginary modes and those under 50 cm⁻¹ raised to that, which understates the entropy of what is loosely bound.", "°C": [200, 300, 400], "forward": {"rev-vdW-DF2_zero_point_change_to_the_top_eV": -0.02, "rev-vdW-DF2_prefactor_over_the_top_at_300_°C_per_s": "9.5e+12", "log10_rate_constant_per_s": {"rev-vdW-DF2": [12.2, 12.4, 12.5], "r²SCAN+rVV10": [12.8, 12.8, 12.9], "optB88-vdW": [12.9, 12.9, 12.9], "RPBE": [13.0, 13.1, 13.1], "range": [0.8, 0.7, 0.6], "range_without_RPBE": [0.7, 0.5, 0.4]}}, "backward": {"rev-vdW-DF2_zero_point_change_to_the_top_eV": 0.01, "rev-vdW-DF2_prefactor_over_the_top_at_300_°C_per_s": "4.4e+12", "log10_rate_constant_per_s": {"rev-vdW-DF2": [-0.2, 2.0, 3.6], "r²SCAN+rVV10": [-0.6, 1.7, 3.3], "optB88-vdW": [0.8, 2.9, 4.3], "RPBE": [1.7, 3.7, 5.1], "range": [2.3, 2.0, 1.8], "range_without_RPBE": [1.4, 1.2, 1.0]}}, "from_the_gas": {"about": "Of an ideal gas that is trapped at every collision, and then either leaves or takes this step, on 15 sites a nm².", "collisions_per_site_and_s_at_10_Pa": [4700.0, 4300.0, 3900.0], "log10_chance_per_collision": {"rev-vdW-DF2": [0.0, 0.0, 0.0], "r²SCAN+rVV10": [0.0, 0.0, 0.0], "optB88-vdW": [0.0, 0.0, 0.0], "RPBE": [0.0, 0.0, 0.0], "range": [0.0, 0.0, 0.0], "range_without_RPBE": [0.0, 0.0, 0.0]}}}, "in_rev-vdW-DF2": {"apart": {"Ta(CH3)3Cl2*": "Ta to 1 N and 4 Ta; C to 1 Ta; H to 1 Ta; Cl to 1 Ta (×2)", "Ta(CH3)2Cl2*": "Ta to 2 N and 3 Ta; C to 1 Ta; H to 1 Ta; Cl to 1 Ta; Cl to 2 Ta", "CH3*": "C to 1 Ta"}, "along_the_path": {"before": {"eV_against_the_top_on_the_structures_mesh": 0.0, "parting_Ta1–C10_Å": 2.7, "bonded": "Ta to 1 N and 2 Ta; C to 1 Ta; H to 1 Ta; Cl to 2 Ta"}, "top": {"eV_against_the_top_on_the_structures_mesh": 0.0, "parting_Ta1–C10_Å": 2.99, "bonded": "Ta to 1 N and 2 Ta; C to 1 Ta; H to 1 Ta; Cl to 1 Ta"}, "after": {"eV_against_the_top_on_the_structures_mesh": -1.69, "parting_Ta1–C10_Å": 4.55, "bonded": "Ta to 2 N and 4 Ta; C to 1 Ta (×2); H to 1 Ta; Cl to 1 Ta; Cl to 2 Ta"}}, "at_the_top": {"bonds_to_the_slab_Å": {"Ta1–N(s)": [2.07], "Ta1–Ta(s)": [3.0, 3.32], "C10–Ta(s)": [2.18], "H13–Ta(s)": [2.18], "Cl15–Ta(s)": [2.43]}, "own_bonds_Å": {"Ta1–C2": 2.19, "Ta1–C6": 2.19, "C10–H13": 1.15, "Ta1–Cl14": 2.33, "Ta1–Cl15": 2.77}, "bader_charge_e": -0.53, "bader_charges_e": {"Ta1": 2.01, "C2": -0.41, "C6": -0.39, "C10": -0.5, "Cl14": -0.58, "Cl15": -0.64}, "work_function_eV": {"clean": 4.28, "with_it": 4.5}, "d_band_centre_of_the_bonded_atoms_when_clean_eV": 0.88, "largest_move_of_a_slab_atom_Å": 0.12, "wavenumbers_cm-1": "8i 54 61 75 102 115 143 147 160 172 203 214 234 261 272 307 319 337 449 481 487 567 601 608 617 665 672 1160 1165 1193 1272 1371 1377 1384 1390 1408 2493 2892 2902 2966 2992 2996 3006 3033 3072", "structure_Å": "Ta1 0.00 0.00 1.68; C2 -1.26 -0.22 3.46; H3 -0.92 0.66 4.04; H4 -2.35 -0.14 3.36; H5 -1.02 -1.12 4.05; C6 1.42 -1.29 2.73; H7 1.07 -2.34 2.69; H8 1.50 -0.99 3.79; H9 2.42 -1.26 2.29; C10 -1.83 -2.36 1.62; H11 -1.18 -2.62 2.46; H12 -2.79 -1.97 1.98; H13 -2.08 -3.38 1.17; Cl14 1.45 1.74 2.25; Cl15 -1.97 1.93 1.56; Ta(s) 0.10 0.34 -1.29; Ta(s) -1.21 -2.22 -0.46; N(s) 0.54 -1.23 0.11; Ta(s) -1.13 2.92 -0.49"}}, "notes": ["Past the top further bonds part, to give Ta(CH3)2Cl* + CH3* + Cl*, so the path doesn't end at the equation's products, and any backward rate follows only from detailed balance.", "In RPBE the top lies below the reactants or the products, so the barrier is only the rise to the higher of those."], "doubts": ["Some of these results are doubtful; see the notes after them."], "notes_on_the_results": {"doubts": ["On PET-MAD the molecule broke as it landed in 36 of 112 tries, so it probably also has a faster way to split than this one."]}, "run_times": ["a search for a fragment's poses with the learned potential PET-MAD (111 atoms): 1,951 s on 16 vCPUs (AMD EPYC).", "a search for a step's saddles with the learned potential PET-MAD (111 atoms): 1,979 s on 16 vCPUs (Intel Xeon).", "rev-vdW-DF2 search for a saddle and its ends in our DFT code, with the learned potential PET-MAD choosing the steps, 2 runs (111 atoms): 1,660 to 2,866 s each on 16 vCPUs (Intel Xeon).", "rev-vdW-DF2 relaxation of a slab in our DFT code (96 atoms): 72 s on 16 vCPUs (AMD EPYC).", "rev-vdW-DF2 single point on a slab in our DFT code, with a search for lower electronic states, 3 runs (96 to 111 atoms): 88 to 923 s each on 16 vCPUs (AMD EPYC, Intel Xeon).", "r²SCAN+rVV10 single point on a slab in our DFT code, with a search for lower electronic states, 2 runs (96 to 111 atoms): 280 to 511 s each on 16 vCPUs (AMD EPYC).", "optB88-vdW single point on a slab in our DFT code, with a search for lower electronic states, 2 runs (96 to 111 atoms): 127 to 135 s each on 16 vCPUs (AMD EPYC, Intel Xeon).", "RPBE single point on a slab in our DFT code, with a search for lower electronic states, 2 runs (96 to 111 atoms): 103 to 128 s each on 16 vCPUs (AMD EPYC, Intel Xeon).", "searches for saddles and their ends with a learned potential, and not DFT (111 atoms): 47 s on one shared H100.", "rev-vdW-DF2 force constants of an adsorbate by finite differences in our DFT code, 3 runs (111 atoms): 1,172 to 1,287 s each on 16 vCPUs (AMD EPYC)."]}